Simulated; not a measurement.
{"formula": "PuP4O12", "space_group": "C2/m", "property": "magnetic ordering temperature, exchange couplings and magnons", "method": {"name": "r²SCAN+U (U = 1 eV on Pu) fit to collinear orders' energies, with a classical Monte Carlo", "program": "The DFT code and UppASD 6.0.2", "known_error": "Our tests had too few crystals with such spins to give its error."}, "notes": ["These values belong to the calculated collinear order, which may well not be the real one, and another order would have others.", "The couplings are from the energies of collinear orders, with the relaxed crystal held. 16 runs were made, in cells of up to 68 atoms. The k-meshes have 12 to 27 points. The order's distortion, which is averaged out of the structure, is left out of these runs too. It lowers the calculated order, so the model can understate that order's stability and its ordering temperature.", "The Curie–Weiss temperature is much rougher than an ordering temperature, and can have the wrong sign where couplings compete.", "With the same couplings, quantum spins S would have mean-field and Curie–Weiss temperatures (S + 1)/S times as large as these classical ones.", "With a U the couplings and magnons may still be too strong. Classical spins order too low, which can hide that in the temperature.", "The remaining notes are on the crystal's structure and ground state.", "r²SCAN+U can choose the wrong magnetic order, or give one to a crystal that really has none."], "caution": "Some of these results are doubtful; see the notes after them.", "values": {"curie_temperature_K": null}, "structure": {"cell": {"a": 11.759, "b": 12.848, "c": 8.288, "beta": 134.4}, "sites": [["Pu", "4g", 0, 0.2165, 0], ["P", "8j", 0.1178, 0.3868, 0.4689], ["P", "8j", 0.1427, 0.1164, 0.7536], ["O", "4h", 0, 0.1532, 0.5], ["O", "4h", 0, 0.3874, 0.5], ["O", "4i", 0.173, 0, 0.7232], ["O", "4i", 0.4111, 0, 0.6353], ["O", "8j", 0.0613, 0.3095, 0.2936], ["O", "8j", 0.0943, 0.1166, 0.8778], ["O", "8j", 0.2156, 0.1208, 0.3071], ["O", "8j", 0.2164, 0.3209, 0.1539]], "relaxed_in": "r²SCAN+U (U = 1 eV on Pu)", "starting_structure": "a guess, made by putting other elements into another crystal's structure, and relaxing or resizing it with learned potentials"}, "ground_state": {"method": "r²SCAN+U", "program": "dft", "energy_above_hull_meV_per_atom": 0, "magnetic_order": "ferromagnetic", "kind_of_order_is_decided_in_this_method": false}, "notes_on_the_results": {"notes": ["Because of the f moments of Pu, none of the figures below is given as a value.", "They are fitted to E = −Σ J e·e over pairs of unit vectors, so a positive J favours parallel spins. There are 7 couplings, out to 8.7 Å, which take in those of longer bonds. Of the couplings, 4 are too small to tell from none, and taken as none. The fit misses the energies by 0.01 meV per spin, where those energies span 0.53 meV per spin. The spins are Pu 4.0 μB, by the orders' net moments. Spin–orbit coupling is left out, and the functional describes the f moments of Pu badly, so what follows may be far from the truth.", "The chief couplings in meV, each with the first atom's number of such neighbours: Pu–Pu +0.06 (2 at 5.94 Å), +0.19 (2 at 5.98 Å), +0.02 (2 at 8.40 Å).", "All of one atom's couplings add up to: Pu +0.55 meV.", "In the model this order is stable against every small turn, so no spiral, canting or other order lies lower.", "In a classical Monte Carlo (UppASD) it orders at 0.87 K, against 2.1 K in mean field. In one direction its order has next to no stiffness, since its layers or chains are hardly coupled or since couplings cancel, and a lone layer or chain of such spins never quite orders. So the Monte Carlo's figure is only an estimate: the temperature at which the order spreads across the finite sample that was simulated, or across one of its layers. Whether and where the real crystal orders would depend on its anisotropy and on quantum fluctuations, which are left out. The Curie–Weiss temperature is +2.1 K for these classical spins.", "Magnons, by UppASD's linear spin-wave theory without anisotropy: their band is 0.51 meV wide, and some spins twist almost freely, at least in one direction, so no stiffness is given for the long waves.", "The remaining notes are on the crystal's structure and ground state.", "The ground state's moments on plutonium are the spins alone, without the orbital moments that spin–orbit coupling brings. The real moments on plutonium, and their order, may be quite different, or they may vanish.", "The magnetic order is undecided, since the lowest states are too close to rank with confidence.", "An order of the f orbitals shifts atoms by up to 0.09 Å, which is averaged out in the structure that is given."]}, "run_times": {"this_property": ["r²SCAN+U single point, 16 runs (spin-polarised): from 3.4 min (34 atoms, 3×3×3 k-mesh) to 19 min (68 atoms, 12 k-points) on 16 vCPUs (Intel Xeon), summing to 3.2 h.", "UppASD, classical Heisenberg Monte Carlo temperature scan with the model's ground state and spin waves (2 spins and 6 couplings per cell, supercells of some thousands of spins): 35 s on 16 vCPUs (AMD EPYC).", "Together these used 51 vCPU-hours."]}}